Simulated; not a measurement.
{"formula": "Ti4ZnN2", "space_group": "Cmcm", "property": "surface energy and work function", "of": {"face": "(1 3 0)", "termination": "Zn, with 3 Ti at 0.23 Å beneath it as cut"}, "method": {"name": "r²SCAN on a slab", "program": "dft", "known_error": "In our r²SCAN tests, work functions were 0.2 eV too low on average and up to 0.7 (37 faces of 16 crystals), and five elements' mean surface energies within 21% of measurement; compounds' are untested."}, "notes": ["The surface stress is rough: in our test on one face of a metal, it went from 0.8 to 1.9 N/m with the mesh and the thickness.", "The slab is bare and stoichiometric. A learned potential (PET-OMat) chose its cut and starting positions, from which r²SCAN relaxed it. A reconstruction may have been missed, and no other thickness was tried."], "structure": {"cell": {"a": 3.081, "b": 10.35, "c": 10.769}, "sites": [["Ti", "4a", 0, 0, 0], ["Ti", "4c", 0, 0.4157, 0.25], ["Ti", "8f", 0, 0.2579, 0.6036], ["Zn", "4c", 0, 0.1111, 0.25], ["N", "8f", 0, 0.3663, 0.0603]], "relaxed_in": "r²SCAN", "starting_structure": "a calculated one from the Alexandria database", "slab": {"atoms": 70, "thickness_A": 11.5, "surface_cell": {"a": 6.94, "b": 10.77, "gamma": 90.0}}}, "values": {"surface_energy_J_per_m2": 1.91, "work_function_eV": 3.8, "tensile_surface_stress_averaged_over_directions_N_per_m": 2.8, "outer_atoms_move_out_from_slab_middle_A": {"Zn": 0.14}}, "ground_state": {"method": "r²SCAN", "program": "dft", "energy_above_hull_meV_per_atom": 16, "magnetic_order": "none"}, "notes_on_the_results": {"notes": ["The cut breaks 34.8 Ti–Ti (2.72 to 3.22 Å), 10.7 Ti–N (2.06 to 2.17 Å) and 8.0 Ti–Zn (2.54 to 2.59 Å) bonds per nm², for the two new faces together."]}, "run_times": {"this_property": ["The learned potential PET-OMat, first guess at the structure, which DFT may not use (14 atoms): 8 s on 4 vCPUs (AMD EPYC).", "The learned potential PET-OMat, screening and relaxations of candidate slabs, 3 runs (at most 112 atoms): from 37 s (1 face) to 4.4 min (13 faces) on 16 vCPUs, summing to 6.0 min.", "r²SCAN relaxation in a fixed cell (70 atoms, 24 k-points, cell with vacuum, 5 steps): 91 s on 16 vCPUs (AMD EPYC).", "r²SCAN relaxation in a fixed cell (14 atoms, 84 k-points, cell with vacuum, 6 steps): 1.9 min on 4 vCPUs (Intel Xeon 6975P-C).", "r²SCAN single point (70 atoms, 48 k-points, cell with vacuum): 5 s on one H100 GPU.", "r²SCAN single point, 3 runs (14 atoms): from 21 s (1,386 k-points) to 65 s (1,392 k-points) on 16 vCPUs, summing to 2.4 min.", "r²SCAN relaxation in a fixed cell, 2 runs (cell with vacuum): 47 s (56 atoms, 24 k-points, 6 steps) and 77 s (28 atoms, 48 k-points, 5 steps) on 16 vCPUs.", "r²SCAN single point, 4 runs: from 46 s (14 atoms, 1,404 k-points) to 92 s (28 atoms, 702 k-points) on 16 vCPUs (Intel Xeon), summing to 4.2 min.", "Together these used 4.4 vCPU-hours and 5 s of an H100.", "These runs were for 4 cuts of its faces together."]}}